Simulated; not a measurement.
{"formula": "CsBi4Te6", "space_group": "C2/m", "property": "relaxed structure and ground state", "method": {"name": "optB86b-vdW", "program": "VASP 6.6.1", "in_general": "The crystal is relaxed with density functional theory in VASP, a plane-wave PAW code, using optB86b-vdW, a nonlocal van der Waals functional, with spin. DFT starts from a learned potential's guess (PET-MAD or PET-OMat) where that lies near the starting structure, and from the starting structure too where the guess goes far. A few collinear magnetic orders are tried wherever a moment survives, and the relaxation keeps the starting symmetry unless such an order lowers it. All this is at 0 K, for perfectly ordered crystals, without zero-point energy, spin–orbit coupling or a Hubbard U. VASP gives the energies, forces and stresses, and our own optimiser moves the atoms and the cell, with the stress corrected for the finite cutoff.", "caveats": ["Spin–orbit coupling, which is left out, may narrow or close this gap. In our tests on 266 insulators with bismuth, pooled over methods from PBE and r²SCAN to hybrids and G₀W₀, it took 0.45 eV off the gap in the median, and up to 1.7."]}, "structure": {"cell": {"a": 52.024, "b": 4.412, "c": 14.476, "beta": 101.44}, "sites": [["Cs", "4i", 0.0541, 0, 0.0105], ["Cs", "4i", 0.3131, 0, 0.9833], ["Bi", "4i", 0.0148, 0, 0.2916], ["Bi", "4i", 0.0402, 0, 0.6377], ["Bi", "4i", 0.1359, 0, 0.2499], ["Bi", "4i", 0.1632, 0, 0.5916], ["Bi", "4i", 0.2642, 0, 0.2414], ["Bi", "4i", 0.2876, 0, 0.5892], ["Bi", "4i", 0.3848, 0, 0.2223], ["Bi", "4i", 0.4107, 0, 0.5615], ["Te", "4i", 0.0801, 0, 0.2857], ["Te", "4i", 0.1049, 0, 0.6013], ["Te", "4i", 0.1244, 0, 0.922], ["Te", "4i", 0.202, 0, 0.2556], ["Te", "4i", 0.2251, 0, 0.5761], ["Te", "4i", 0.2393, 0, 0.9019], ["Te", "4i", 0.324, 0, 0.2571], ["Te", "4i", 0.3466, 0, 0.5732], ["Te", "4i", 0.3783, 0, 0.8922], ["Te", "4i", 0.4421, 0, 0.2168], ["Te", "4i", 0.4673, 0, 0.5358], ["Te", "4i", 0.4927, 0, 0.8562]], "relaxed_in": "optB86b-vdW", "starting_structure": "a measured one from the Crystallography Open Database", "before_relaxation": {"space_group": "C2/m", "cell": {"a": 51.68, "b": 4.385, "c": 14.458, "beta": 101.48}, "sites": [["Cs", "4i", 0.0544, 0, 0.0091], ["Cs", "4i", 0.313, 0, 0.984], ["Bi", "4i", 0.015, 0, 0.2875], ["Bi", "4i", 0.0395, 0, 0.636], ["Bi", "4i", 0.1362, 0, 0.2502], ["Bi", "4i", 0.1627, 0, 0.5917], ["Bi", "4i", 0.2647, 0, 0.2411], ["Bi", "4i", 0.2876, 0, 0.5888], ["Bi", "4i", 0.3856, 0, 0.2222], ["Bi", "4i", 0.4115, 0, 0.5632], ["Te", "4i", 0.0799, 0, 0.2845], ["Te", "4i", 0.1043, 0, 0.6001], ["Te", "4i", 0.1235, 0, 0.921], ["Te", "4i", 0.202, 0, 0.2563], ["Te", "4i", 0.2249, 0, 0.5766], ["Te", "4i", 0.2396, 0, 0.9015], ["Te", "4i", 0.3245, 0, 0.2572], ["Te", "4i", 0.3467, 0, 0.5726], ["Te", "4i", 0.3772, 0, 0.891], ["Te", "4i", 0.4426, 0, 0.2194], ["Te", "4i", 0.4678, 0, 0.5388], ["Te", "4i", 0.4924, 0, 0.8594]]}}, "values": {"volume_Å3_per_atom": 37.01, "density_g_per_cm3": 7.08, "formation_energy_eV_per_atom": -0.373, "band_gap_eV": 0.33, "least_direct_gap_eV": 0.38, "magnetic_order": "none"}, "measured": ["Measured at an unlisted temperature: a = 51.680 Å, b = 4.385 Å, c = 14.458 Å and β = 101.48° (Lin et al., Dalton Transactions, 2016; COD 7039715). The relaxed volume is 1.4% larger. In the measured cell, the relaxed fractional coordinates put every atom within 0.07 Å of its measured place."], "notes_on_the_results": {"notes": ["Relaxed CsBi₄Te₆: space group C2/m, 44 atoms in the primitive cell, 37.01 Å³ per atom, 7.08 g/cm³", "Neighbours: Cs1 has 10 Te at 3.94 to 4.15 Å. Cs2 has 9 Te at 3.79 to 4.10 Å. Bi1 and Bi2 have 5 Te at 3.04 to 3.51 Å and 1 Bi at 3.23 Å. Bi3 and Bi5 have 6 Te at 3.01 to 3.42 Å. Bi4, Bi6, Bi7 and Bi8 have 6 Te at 3.00 to 3.37 Å [BiTe₆ octahedron, uneven bonds, angles 83 to 95°]. Te1 and Te7 have 4 Bi at 3.05 to 3.41 Å and 1 Cs at 3.89 to 3.94 Å. Te2, Te5 and Te8 have 6 Bi at 3.07 to 3.51 Å. Te3 and Te9 have 2 Bi at 3.01 Å (94° apart), 2 Te at 3.50 Å and 3 Cs at 3.88 to 4.15 Å. Te4 has 4 Bi (2 at 3.12, 1 at 3.28 and 1 at 3.42 Å) and 2 Cs at 4.05 Å. Te6 has 2 Bi at 3.01 Å (94° apart) and 3 Cs (1 at 3.79 and 2 at 4.10 Å). Te10 has 3 Bi (1 at 3.00 and 2 at 3.06 Å) and 2 Cs at 4.00 Å. Te11 has 5 Bi (1 at 3.04, 2 at 3.31 and 2 at 3.32 Å). Te12 has 2 Bi at 3.04 Å (93° apart) and 4 Cs (2 at 4.05 and 2 at 4.15 Å).", "DFT ends in this structure both from the starting structure and from a learned potential's guess.", "Formation energy: −0.373 eV per atom, from bcc Cs (space group Im-3m), rhombohedral Bi (space group R-3m) and trigonal Te (space group P3_121).", "Magnetism: no moments survive from a start with parallel spins.", "Band gap (optB86b-vdW): 0.33 eV, indirect, from Γ to a point near k = (0.16, 0, −0.17). At their nearest, the two edges' k-points lie 0.08 Å⁻¹ apart. The least direct gap is 0.38 eV, at a point near k = (0.52, 0, −0.04). Spin–orbit coupling, which is left out, may narrow or close this gap. In our tests on 266 insulators with bismuth, pooled over methods from PBE and r²SCAN to hybrids and G₀W₀, it took 0.45 eV off the gap in the median, and up to 1.7. Here k is in the reciprocal axes of the conventional cell."]}, "run_times": {"this_calculation": ["The learned potential PET-MAD, first guess at the structure, which DFT may not use (44 atoms): 12 s on 4 vCPUs (AMD EPYC).", "VASP, optB86b-vdW single point, 2 runs (44 atoms, 10 k-points, spin-polarised, light settings): 15 to 17 min each on 32 vCPUs (AMD EPYC).", "The learned potential PET-OMat, finite-difference Hessian to precondition DFT's relaxation, 3 runs (44 atoms): 13 to 17 s each on 4 vCPUs, summing to 45 s.", "VASP, optB86b-vdW relaxation, 3 runs (44 atoms): from 70 min (10 k-points, 4 steps) to 2.6 h (40 k-points, 4 steps) on 32 vCPUs, summing to 5.4 h.", "VASP, optB86b-vdW single point with band energies (44 atoms, 40 k-points, bands at 94 k-points): 2.4 h on 32 vCPUs (AMD EPYC).", "Together these used 267 vCPU-hours."]}}